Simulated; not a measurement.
{"formula": "Sr7Ru6O21", "space_group": "R3", "property": "relaxed structure and formation energy", "method": {"name": "r²SCAN", "program": "dft", "known_error": "On oxides and halides in our tests, it missed measured formation enthalpies by 0.07 eV per atom and volumes by 1% on average. Its competing phases and elements may have used any of our builds. Put on one zero, their energies agreed within 0.13 meV per atom in nine of ten, but about one magnetic run in fifty ended in another state."}, "notes": ["A learned potential took the relaxation's first steps, and DFT finished it. No distortion of lower symmetry was looked for, except any that an order of spins or orbitals brings, so the crystal may be unstable against one.", "The hull is built from a list of measured and predicted phases of these elements, in the same method. Most of those were relaxed by a learned potential and then loosely by DFT, which in a few left the potential's cell as it was.", "In our tests the cohesive energies of 22 transition metals missed by 0.4 eV per atom on average, and a compound carries its elements' errors in proportion.", "The states at the Fermi level are averaged over about 0.1 eV.", "A label such as Sr1 counts that element's sites, in the structure's order.", "The formation energy is relative to fcc Sr (ferromagnetic in r²SCAN, unlike the real metal; the moments lower that metal by about 8 meV per Sr atom), hcp Ru and O₂ molecules.", "Without a U, r²SCAN can turn an insulating oxide or halide with moments into a metal.", "The calculation leaves out spin–orbit coupling, which is strong on Ru, and can change or remove the moments, and with them the order and any gap.", "r²SCAN can give a metal moments that are too large, or that the real one lacks, and can choose the wrong order."], "values": {"formation_energy_eV_per_atom": -2.07, "energy_above_hull_meV_per_atom": 4, "cohesive_energy_eV_per_atom": 5.31, "band_gap_eV": 0.0, "states_at_fermi_level_per_eV_per_atom": 0.08, "unenhanced_sommerfeld_coefficient_mJ_per_K2_per_mol_of_atoms": 0.18, "density_g_per_cm3": 6.11, "volume_Å3_per_atom": 12.44, "magnetic_order": "ferrimagnetic", "kind_of_order_is_decided_in_this_method": true, "net_moment_μB_per_formula_unit": 4.0, "dimensions_of_bonding": 3, "is_polar": false, "nearest_neighbours_Å": {"Ru–O": 1.83, "Sr–O": 2.53}, "neighbours": {"Sr1 and Sr6": "12 O (6 at 2.61 to 2.66 and 6 at 2.98 to 3.09 Å) [SrO₁₂ anticuboctahedron]", "Sr2 and Sr5": "12 O (6 at 2.57 and 6 at 2.93 to 3.02 Å) [SrO₁₂ cuboctahedron]", "Sr3, Sr4 and Sr7": "12 O at 2.53 to 3.04 Å [SrO₁₂ cuboctahedron]", "Ru1, Ru4 and Ru5": "6 O at 1.92 to 2.00 Å [RuO₆ octahedron]", "Ru2 and Ru3": "6 O (3 at 1.83 to 1.84 and 3 at 2.10 to 2.11 Å) [RuO₆ octahedron, uneven bonds, angles 85 to 98°]", "Ru6": "6 O (3 at 1.91 and 3 at 1.99 Å) [RuO₆ octahedron]", "O1 and O7": "1 Ru at 1.83 to 1.84 Å and 4 Sr (3 at 2.57 to 2.66 and 1 at 2.98 to 2.99 Å)", "O2 and O6": "2 Ru at 1.91 to 2.11 Å (166° apart) and 4 Sr (2 at 2.57 to 2.69 and 2 at 3.01 to 3.09 Å)", "O3, O4 and O5": "2 Ru at 1.95 to 2.00 Å (165 to 166° apart) and 4 Sr at 2.53 to 3.04 Å"}, "shortest_distances_of_other_pairs_Å": {"Sr–Ru": 3.38, "Sr–Sr": 3.62, "Ru–Ru": 3.91}, "lowest_mixture_of_other_formulas": [{"formula": "Sr5Ru4O15", "space_group": "P-3c1", "share_of_atoms": 0.706, "formation_energy_eV_per_atom": -2.084, "structure_is_by_analogy": true}, {"formula": "SrRuO3", "space_group": "Pnma", "share_of_atoms": 0.294, "formation_energy_eV_per_atom": -2.052, "structure_is_from": "the Materials Project"}], "energy_above_that_mixture_meV_per_atom": 4}, "structure": {"cell": {"a": 5.566, "c": 47.293}, "sites": [["Sr", "3a", 0, 0, 0], ["Sr", "3a", 0, 0, 0.0852], ["Sr", "3a", 0, 0, 0.2323], ["Sr", "3a", 0, 0, 0.468], ["Sr", "3a", 0, 0, 0.6156], ["Sr", "3a", 0, 0, 0.7021], ["Sr", "3a", 0, 0, 0.8503], ["Ru", "3a", 0, 0, 0.1601], ["Ru", "3a", 0, 0, 0.3055], ["Ru", "3a", 0, 0, 0.3956], ["Ru", "3a", 0, 0, 0.5405], ["Ru", "3a", 0, 0, 0.7788], ["Ru", "3a", 0, 0, 0.9222], ["O", "9b", 0.0034, 0.5333, 0.991], ["O", "9b", 0.004, 0.4616, 0.6107], ["O", "9b", 0.0035, 0.5483, 0.4705], ["O", "9b", 0.1215, 0.3348, 0.1841], ["O", "9b", 0.1241, 0.7883, 0.5641], ["O", "9b", 0.128, 0.3361, 0.4234], ["O", "9b", 0.1371, 0.8003, 0.0431]], "relaxed_in": "r²SCAN", "before_relaxation": {"source": "a guess, made by putting other elements into another crystal's structure, and relaxing or resizing it with learned potentials", "space_group": "R-3", "cell": {"a": 5.531, "c": 47.14}, "sites": [["Sr", "3a", 0, 0, 0], ["Sr", "6c", 0, 0, 0.1481], ["Sr", "6c", 0, 0, 0.2342], ["Sr", "6c", 0, 0, 0.3821], ["Ru", "6c", 0, 0, 0.0723], ["Ru", "6c", 0, 0, 0.3091], ["Ru", "6c", 0, 0, 0.4549], ["O", "9e", 0.5, 0, 0], ["O", "18f", 0.0007, 0.4718, 0.7621], ["O", "18f", 0.0016, 0.4741, 0.6189], ["O", "18f", 0.0076, 0.5301, 0.142]]}}, "notes_on_the_results": {"notes": ["The crystal's structure is within 0.1 Å of space group R32.", "The crystal's relaxation began in space group R-3 with 34 atoms in the primitive cell, and didn't keep that symmetry.", "Through its 12 O, each Sr shares faces with 6 to 7 Sr and 4 to 8 Ru, and corners with 9 to 12 Sr and 0 to 3 Ru. Through their 6 O, Ru1 and Ru4 to Ru6 each share faces with 8 Sr, and corners with 6 Ru (Ru–O–Ru 165 to 166°). Through their 6 O, Ru2 and Ru3 each share faces with 7 Sr, and corners with 3 Sr and 3 Ru (Ru–O–Ru 166°).", "Another structure of this formula, one built by analogy with a form of Sr₇Nb₆O₂₁, in space group R-3, lies 4 meV per atom above the crystal, which counts as a tie, and has nearly the same volume."]}, "run_times": {"relaxation_and_ground_state": ["The learned potential PET-MAD, first guess at the structure, which DFT may not use (34 atoms): 15 s on 4 vCPUs (AMD EPYC).", "r²SCAN single point, 61 runs: from 10 s (34 atoms, 25 k-points, spin-polarised) to 1.7 min (34 atoms, 324 k-points, spin-polarised) on 16 vCPUs (AMD EPYC), summing to 36 min.", "r²SCAN relaxation, 12 runs (spin-polarised): from 31 s (34 atoms, 98 k-points, 8 steps) to 1.7 min (34 atoms, 98 k-points, 11 steps) on 16 vCPUs (AMD EPYC), summing to 14 min.", "r²SCAN single point, 8 runs (spin-polarised, light settings): from 46 s to 6.2 min (both of those: 34 atoms, 98 k-points) on 16 vCPUs (AMD EPYC), summing to 12 min.", "r²SCAN single point with band energies, 3 runs (34 atoms, 324 k-points, spin-polarised): from 1.8 min (bands at 15 k-points) to 2.9 min (bands at 134 k-points) on 16 vCPUs (AMD EPYC), summing to 6.8 min.", "Together these used 18 vCPU-hours."]}}